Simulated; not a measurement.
{"formula": "Zn(OH)2", "space_group": "P2_12_12_1", "property": "lattice thermal conductivity", "of": {"temperature_K": 300}, "method": {"name": "the phonons' Boltzmann equation with three-phonon, four-phonon and isotope scattering, and wave-like tunnelling between branches, on forces from r²SCAN", "program": "The DFT code, phono3py 4.13 and FourPhonon 1.3, with our own scripts for the force constants", "known_error": "In our test of r²SCAN near 300 K on 44 crystals that are bonded in three dimensions, it lay typically 13% above single crystals' measured values and 50% above polycrystals', and one in ten was off by a factor of 2. None of those was a metal or a magnet, or held hydrogen."}, "notes": ["The conductivity is a mean over directions, for the perfect lattice as it is at 0 K, whether or not that survives to this temperature.", "The force constants were fitted to the forces in 70 randomly displaced supercells, with Born charges found by perturbation theory with r²SCAN.", "The strongest bonds set the cubic forces' share, which says little of a loosely held atom.", "The carriers' medians are weighted by the heat that each mode carries, and that of the free path needn't be the product of the other two. These medians follow whichever modes still carry the heat, so more scattering can raise them.", "Branches are counted from the lowest at each wavevector.", "The phonons' mesh has 315 wavevectors, and a listed mode's share of the heat is that of all its equivalent wavevectors together. The modes nearest Γ also stand for the longer waves that the mesh misses, so their shares, and those of the lowest frequencies, depend on the mesh. The four-phonon rates are sampled at random, so the lifetime and share of a mode that is scattered mostly that way can be far off.", "Tunnelling between branches is in the conductivity, and is left out of the shares of the heat and of the medians.", "Hydrogen's zero-point motion is large, and its effect on the force constants is left out. In our test, r²SCAN gave LiH 1.5 times its measured conductivity, and NaH 3 times a pressed pellet's.", "An element's sites are numbered in the order in which the structure lists them.", "Wavevectors q are in the reciprocal axes of the conventional cell.", "The remaining notes are on the crystal's structure and ground state.", "The gap in r²SCAN is typically 20 to 30% too narrow, by our tests."], "values": {"conductivity_W_per_m_K": 5.9, "conductivity_by_axis_W_per_m_K": {"a": 5.5, "b": 5.9, "c": 6.5}, "isotopically_pure_conductivity_W_per_m_K": 6.1, "conductivity_in_100_nm_grains_W_per_m_K": 3.5, "conductivity_by_axis_within_one_100_nm_grain_W_per_m_K": {"a": 3.2, "b": 3.7, "c": 3.6}, "frequency_below_which_heat_is_carried_in_100_nm_grains_cm-1": {"50%": 56, "90%": 111}, "percent_of_heat_by_the_lowest_three_branches_in_100_nm_grains": 70, "lattice_thermal_diffusivity_mm2_per_s": 2.7, "isochoric_heat_capacity_MJ_per_m3_K": 2.18, "heat_carriers": {"median_free_path_nm": 57, "median_speed_km_per_s": 2.1, "median_lifetime_ps": 23, "percent_of_heat_capacity_that_carries_half_the_heat": 0.88}, "frequency_below_which_heat_is_carried_cm-1": {"50%": 44, "90%": 86}, "percent_of_heat_by_frequency_cm-1": {"0 to 40": 42, "40 to 60": 30, "60 to 80": 16, "80 to 100": 5, "100 to 120": 3, "over 120": 5}, "percent_of_heat_by_branch": {"1": 29, "2": 34, "3": 18, "4": 6, "5": 6, "6": 1, "7 to 60": 6}, "modes_that_carry_the_most_heat": [{"branch": 2, "at": "q = (0, 0, 1/5)", "equivalent_wavevectors": 2, "frequency_cm-1": 24, "speed_km_per_s": 2.9, "lifetime_ps": 130, "percent_of_heat": 4.2}, {"branch": 2, "at": "q = (1/9, 0, 0)", "equivalent_wavevectors": 2, "frequency_cm-1": 22, "speed_km_per_s": 2.8, "lifetime_ps": 130, "percent_of_heat": 3.7}, {"branch": 2, "at": "q = (1/9, 1/7, 1/5)", "equivalent_wavevectors": 8, "frequency_cm-1": 34, "speed_km_per_s": 2.3, "lifetime_ps": 47, "percent_of_heat": 3.1}, {"branch": 2, "at": "q = (0, 1/7, 1/5)", "equivalent_wavevectors": 4, "frequency_cm-1": 30, "speed_km_per_s": 2.4, "lifetime_ps": 71, "percent_of_heat": 3.1}, {"branch": 1, "at": "q = (1/9, 1/7, 0)", "equivalent_wavevectors": 4, "frequency_cm-1": 26, "speed_km_per_s": 2.2, "lifetime_ps": 78, "percent_of_heat": 2.7}, {"branch": 3, "at": "q = (0, 0, 1/5)", "equivalent_wavevectors": 2, "frequency_cm-1": 36, "speed_km_per_s": 4.4, "lifetime_ps": 37, "percent_of_heat": 2.7}, {"branch": 1, "at": "q = (1/9, 1/7, 1/5)", "equivalent_wavevectors": 8, "frequency_cm-1": 30, "speed_km_per_s": 2.0, "lifetime_ps": 47, "percent_of_heat": 2.5}, {"branch": 2, "at": "q = (1/9, 0, 1/5)", "equivalent_wavevectors": 4, "frequency_cm-1": 25, "speed_km_per_s": 2.2, "lifetime_ps": 78, "percent_of_heat": 2.4}], "heat_capacity_weighted_anharmonic_linewidth_percent_of_frequency": 2.6, "cubic_forces_at_classical_thermal_displacements_percent_of_harmonic": 23, "four_phonon_percent_of_heat_carrying_phonons_scattering": 17, "tunnelling_percent_of_conductivity": 3}, "structure": {"cell": {"a": 4.834, "b": 5.075, "c": 8.533}, "sites": [["Zn", "4a", 0.0717, 0.1471, 0.1238], ["O", "4a", 0.1155, 0.6176, 0.5789], ["O", "4a", 0.1759, 0.8175, 0.2238], ["H", "4a", 0.0325, 0.1391, 0.8427], ["H", "4a", 0.2487, 0.68, 0.1537]], "relaxed_in": "r²SCAN", "starting_structure": "a measured one, of the deuterated compound, from the Crystallography Open Database"}, "ground_state": {"method": "r²SCAN", "program": "dft", "energy_above_hull_meV_per_atom": 0, "magnetic_order": "none"}, "notes_on_the_results": {"notes": ["The conductivity would be 22% higher without four-phonon scattering, and unchanged in the relaxation-time approximation.", "Our own correction for the longest sound waves, which phono3py's mesh samples poorly, gives 17% of the conductivity.", "The grains' walls are taken to scatter every phonon. The conductivity in grains includes 0.21 W/(m K) of tunnelling, which was calculated again with the walls' scattering added to the modes' widths. The values by axis within one grain include tunnelling.", "Tunnelling isn't calculated again for the mean values without four-phonon scattering and with one isotope of each element, but is held at 0.21 W/(m K).", "By the fitted force constants, the lowest optical mode at Γ is 57 cm⁻¹, moving the atoms mostly along b, with 61% of its kinetic energy on Zn and 37% on O (23% on O2 and 14% on O1); and the lowest mode of the waves that double the cell, at q = (0, 0, 1/2), is 41 cm⁻¹, moving the atoms mostly along b, with 65% of its kinetic energy on Zn and 33% on O (18% on O2 and 15% on O1). A mode can be low because its atoms are heavy, so these shares needn't show which atom is held most loosely.", "A separate calculation of its harmonic spectrum, by frozen waves, found no imaginary mode at its own wavevectors."]}, "run_times": {"this_property": ["Drawing of randomly displaced supercells: 2 s on 4 vCPUs (AMD EPYC).", "r²SCAN single point, 72 runs: from 5 s (80 atoms, 4 k-points) to 14 s (100 atoms, 2×2×2 k-mesh) on 16 vCPUs (AMD EPYC), summing to 10 min.", "r²SCAN single point, 2 runs (60 atoms, 6 k-points): 14 s each on 4 vCPUs (AMD EPYC).", "r²SCAN DFPT permittivity and Born charges with their ground state (20 atoms, 48 k-points, further k-points of its own for the field's response): 11 s on 16 vCPUs (AMD EPYC).", "phono3py and FourPhonon, phonon Boltzmann transport with three-phonon scattering and randomly sampled four-phonon processes, after a fit of force constants to given forces (20 atoms, 315 three-phonon q-points): 6.4 min on 16 vCPUs (AMD EPYC).", "Together these used 4.5 vCPU-hours."]}}